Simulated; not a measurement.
{"formula": "Mn2Sb", "space_group": "P4/nmm", "property": "relaxed structure and ground state", "method": {"name": "vdW-DF-cx", "program": "VASP 6.6.1", "in_general": "The crystal is relaxed with density functional theory in VASP, a plane-wave PAW code, using vdW-DF-cx, a nonlocal van der Waals functional, with spin. DFT starts from a learned potential's guess (PET-MAD or PET-OMat) where that lies near the starting structure, and from the starting structure too where the guess goes far. A few collinear magnetic orders are tried wherever a moment survives, and the relaxation keeps the starting symmetry unless such an order lowers it. All this is at 0 K, for perfectly ordered crystals, without zero-point energy, spin–orbit coupling or a Hubbard U. VASP gives the energies, forces and stresses, and our own optimiser moves the atoms and the cell, with the stress corrected for the finite cutoff.", "caveats": ["This functional's exchange is a GGA's, which makes a magnetic insulator's gap far too narrow, or closes it. In our test rev-vdW-DF2 gave NiCl₂ 1.0 eV, where HSE06 gave 4.2."]}, "notes": ["This functional's exchange is a GGA's, which makes a magnetic insulator's gap far too narrow, or closes it. In our test rev-vdW-DF2 gave NiCl₂ 1.0 eV, where HSE06 gave 4.2."], "structure": {"origin_choice": 2, "cell": {"a": 3.867, "c": 6.305}, "sites": [["Mn", "2a", 0.75, 0.25, 0], ["Mn", "2c", 0.25, 0.25, 0.2713], ["Sb", "2c", 0.25, 0.25, 0.7022]], "relaxed_in": "vdW-DF-cx", "starting_structure": "a measured one from the Crystallography Open Database", "before_relaxation": {"space_group": "P4/nmm", "origin_choice": 2, "cell": {"a": 4.078, "c": 6.557}, "sites": [["Mn", "2a", 0.75, 0.25, 0], ["Mn", "2c", 0.25, 0.25, 0.2897], ["Sb", "2c", 0.25, 0.25, 0.7207]]}}, "values": {"volume_Å3_per_atom": 15.71, "density_g_per_cm3": 8.16, "formation_energy_eV_per_atom": 0.042, "band_gap_eV": 0.0, "magnetic_order": "ferrimagnetic", "net_spin_moment_μB_per_formula_unit": 1.4, "largest_atomic_spin_moment_μB": 3.14}, "measured": ["Measured at an unlisted temperature: a = 4.078 Å and c = 6.557 Å (Zeitschrift für Kristallographie 171, 23, 1985; COD 9008320). The relaxed volume is 13.5% smaller. In the measured cell, the relaxed fractional coordinates put every atom within 0.13 Å of its measured place."], "notes_on_the_results": {"notes": ["Relaxed Mn₂Sb: space group P4/nmm, 6 atoms in the primitive cell, 15.71 Å³ per atom, 8.16 g/cm³", "Neighbours: Mn1 has 8 Mn (4 at 2.58 and 4 at 2.73 Å) and 4 Sb at 2.70 Å [cuboctahedron]. Mn2 has 4 Mn at 2.58 Å and 5 Sb (1 at 2.72 and 4 at 2.74 Å). Sb has 9 Mn (4 at 2.70, 1 at 2.72 and 4 at 2.74 Å). The shortest Sb–Sb distance is 3.74 Å.", "Formation energy: 0.042 eV per atom, from antiferromagnetic fcc Mn (space group Fm-3m, not its usual form) and rhombohedral Sb (space group R-3m).", "Magnetism: ferrimagnetic, with a net moment of 1.40 μB per formula unit (μ₀M = 0.346 T). Spins are opposed in all of the Mn1–Mn2 pairs at 2.58 Å and in none of the Mn1–Mn1 pairs at 2.73 Å. The moments within atomic spheres, whose radii are about 0.4 of each atom's shortest bond and so grow with it, are Mn1 −1.87, Mn2 3.14 μB.", "This is the lowest state found from 19 collinear starts. On the structure relaxed from parallel spins, rougher runs with fewer k-points give the states these energies in meV per Mn, by the share of pairs that are opposed: this order (all of Mn1–Mn2 at 2.66 Å, none of Mn2–Mn2 at 3.84 Å and all of Mn1–Mn2 at 4.91 Å), −113; all of Mn1–Mn2 at 2.66 Å, all of Mn2–Mn2 at 3.84 Å and none of Mn1–Mn2 at 4.91 Å, −78; half of Mn1–Mn2 at 2.66 Å, none of Mn2–Mn2 at 3.84 Å and half of Mn1–Mn2 at 4.91 Å, −27; parallel, 0. With each relaxed and with the full k-points, this state lies 126 meV per Mn below parallel spins. The list leaves out further states, from −27 up.", "Band gap (vdW-DF-cx): none, so it is a metal. The density of states at the Fermi level, averaged over about 0.1 eV, is 0.80 per eV per atom. Its spin polarisation is 23%, in favour of the majority spin."]}, "run_times": {"this_calculation": ["VASP, vdW-DF-cx single point, 23 runs (spin-polarised): from 54 s (6 atoms, 75 k-points, light settings) to 7.8 min (12 atoms, 128 k-points, light settings) on 16 vCPUs, summing to 81 min.", "The learned potential PET-OMat, finite-difference Hessian to precondition DFT's relaxation, 5 runs (6 atoms): 8 to 9 s each on 4 vCPUs (AMD EPYC), summing to 42 s.", "VASP, vdW-DF-cx relaxation, 5 runs (6 atoms, spin-polarised): from 4.3 min (192 k-points, 4 steps) to 23 min (192 k-points, 8 steps) on 16 vCPUs, summing to 50 min.", "VASP, vdW-DF-cx single point with band energies (6 atoms, 500 k-points, bands at 144 k-points, spin-polarised): 4.4 min on 16 vCPUs (AMD EPYC).", "Together these used 36 vCPU-hours."]}}